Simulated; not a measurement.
{"material": "amorphous SiO₂/largely crystalline HfO₂ with an oxide layer of 50% Al and 50% P", "family": "dipole layers between amorphous silica and largely crystalline hafnia", "design": {"dopant": "P", "codopant": "Al", "share": 50}, "added_cations_1e14_per_cm2": {"Al": 3.63, "P": 3.63}, "method": "Learned potentials made this structure. NEP89 quenched the two films, and PET-MAD relaxed them, and then, with every mass set to 25 u, melted the middle of the stack at 5000 K, held it at 3200 K for 4.5 ps, cooled it to 1400 K in 9 ps and then to 100 K, and relaxed it. r²SCAN at 500 eV (PAW, Γ point, dipole correction) then relaxed it for up to 12 steps, towards 0.12 eV/Å. Atoms tagged 0 stayed where the potentials put them, and those tagged 2 moved as one body. The undoped stacks' and crystalline oxides' values were calculated beforehand in the DFT code, with the same PAW files. A threshold shift is the vacuum step of a blank, which is the same stack with a layer of HfO₂, less this stack's. In trials with P alone, no chain of bonds joined the silica to the hafnia in 3 of 16 cells. The shift of such a cell is that of two separate faces with the oxide between them, and not of a bonded gate stack.", "check_against_measurements": "This method missed its check: for six elements, differences between mean shifts were 0.32 V off, where 0.25 was allowed and predicting no change gives 0.44. That supports a large change's direction, and not its size. The other quantities are unchecked. Measured with Al alone, in other stacks: +40 mV for each 10¹⁴/cm² (Suarez-Segovia et al., IEEE Electron Device Letters), and +0.12 V for 0.56 nm of its oxide (Zheng et al., IEEE Transactions on Electron Devices, 2022). No measured shift was compared for P.", "limits": "There is no silicon channel, gate metal or fixed charge, and the layer was put at the interface by hand. The potentials have no explicit long-range electrostatics. PET-MAD's energies favour large dipoles more than r²SCAN's do, so it probably exaggerates differences between layers. The slab's free faces can set its gap. The melt's height is fixed by an assumed volume for each oxide, which the added thickness mostly repeats.", "note": "This is one small glass. Its step scatters from glass to glass by 0.6 to 1.2 V, depending on the layer, so only the mean of many is a prediction. A state's shares are as the DFT code divides it among the atoms, and another division would give other shares.", "zero_of_the_shifts": "The blank only adds HfO₂ to HfO₂, which should shift nothing, yet its vacuum step lies 0.26 ± 0.05 V from that of the stack with no layer, for an unknown cause. So the zero of these shifts is unsure by about that much, and those from the blank were mostly more negative than the measured ones. This layer's mean shift is negative from the blank and positive from the stack with no layer, so the calculation doesn't show which way it moves a threshold.", "threshold_shift_of_all_cells_V": {"mean": -0.025, "standard_error": 0.11, "cells": 124, "mean_from_the_stack_with_no_layer": 0.246}, "r2SCAN": {"vacuum_step_hafnia_less_silica_eV": -0.085, "slab_gap_eV": 3.764, "highest_filled_state_shares": {"O": 0.95, "Si": 0.0, "Hf": 0.05, "Al": 0.0, "P": 0.0}, "lowest_empty_state_shares": {"O": 0.38, "Si": 0.0, "Hf": 0.6, "Al": 0.01, "P": 0.0}, "threshold_shift_V": -0.913, "largest_force_left_eV_per_angstrom": 0.118, "dopants": {"Al": {"effective_coordination_number": 3.94, "oxygen_bond_angstrom": 1.772, "share_of_its_oxygens_on_Si": 0.14, "share_of_its_oxygens_on_Hf": 0.57}, "P": {"effective_coordination_number": 3.94, "oxygen_bond_angstrom": 1.532, "share_of_its_oxygens_on_Si": 0.13, "share_of_its_oxygens_on_Hf": 0.53}}, "Si_O_Si_bridges": 46, "oxygens_on_one_Si": 4, "O_O_bonds": 0}, "structure_from_the_learned_potentials": {"cell_angstrom": [10.5, 10.5, 30.0], "elements": "O O Si Si Si Si O Si O O O Si O O O O O O O O Si Si Si Si O O O O O O O Si O O O O O O Si O Si O O O Si Si Si Si O O Si Si Si O O O Si O O O O O O Si Si Si O O O O O O Hf O O O Hf O Hf O O Hf Hf O Hf O O O O Hf O Hf Hf O O O O O O O O O O O O O O O O Hf O O Hf Hf O Hf O O O O Hf Hf Hf O Hf Hf Hf Hf O O O O O O Hf O O O O Hf Hf O O Hf Al O O O O O O Al O Al Al O O O O O P O P P P O O O", "tags": "010000111110011101010010010000100010011011011011111011111011000100110000112111222221222122211122112221212111111212222112121212211211222112112121111111111111111111111111", "positions_angstrom": [[1.488, 1.186, 7.223], [3.513, 1.523, 10.009], [5.208, 3.607, 6.567], [2.001, 6.512, 8.788], [0.108, 1.765, 7.917], [2.524, 10.424, 6.997], [9.241, 2.685, 11.604], [8.374, 2.033, 12.869], [3.299, 3.456, 11.763], [3.138, 9.286, 13.307], [6.966, 2.863, 12.834], [10.142, 4.735, 8.217], [2.964, 9.984, 8.516], [9.88, 8.148, 10.063], [4.448, 9.729, 10.741], [7.996, 0.452, 12.859], [0.076, 7.246, 5.423], [8.109, 8.347, 13.642], [6.92, 10.474, 6.436], [3.994, 1.071, 12.534], [5.449, 0.636, 6.769], [6.545, 5.991, 6.709], [3.995, 4.902, 11.676], [3.738, 6.014, 6.432], [5.057, 3.62, 8.183], [6.514, 3.88, 10.367], [7.717, 6.801, 5.953], [5.443, 2.107, 6.09], [2.614, 6.814, 5.599], [1.752, 9.341, 6.065], [2.01, 7.299, 10.172], [5.653, 4.68, 9.247], [9.348, 0.839, 7.408], [1.266, 7.563, 7.792], [7.574, 8.946, 11.184], [9.539, 5.99, 7.397], [3.376, 6.123, 8.017], [5.763, 9.543, 13.009], [9.414, 4.27, 11.176], [9.103, 8.836, 6.538], [4.3, 9.962, 12.401], [0.469, 1.706, 9.467], [10.342, 3.314, 7.437], [9.259, 2.287, 14.164], [6.749, 4.211, 11.957], [9.23, 7.217, 6.353], [3.039, 1.895, 11.52], [7.338, 9.482, 12.693], [4.44, 5.305, 10.169], [9.27, 4.428, 9.569], [0.51, 0.685, 10.715], [4.172, 0.146, 9.394], [1.251, 5.987, 12.468], [8.167, 5.029, 11.945], [0.323, 4.914, 11.688], [0.692, 7.494, 12.277], [0.831, 8.22, 10.816], [7.96, 9.428, 8.633], [1.438, 1.543, 11.765], [9.464, 0.134, 10.654], [6.523, 4.466, 6.141], [3.907, 4.44, 6.004], [3.986, 0.092, 6.25], [8.702, 9.294, 10.085], [1.427, 7.761, 6.175], [8.323, 10.082, 7.206], [5.401, 4.936, 12.533], [2.848, 5.885, 12.233], [5.176, 6.732, 6.242], [1.083, 5.178, 8.828], [6.45, 5.825, 8.359], [5.37, 0.556, 8.389], [7.163, 7.333, 20.414], [1.012, 2.771, 19.228], [7.48, 4.316, 22.754], [6.962, 4.014, 18.413], [10.481, 10.249, 16.755], [9.25, 0.288, 20.933], [7.481, 8.097, 24.133], [0.485, 6.85, 22.552], [3.98, 4.322, 22.764], [5.731, 5.432, 23.038], [3.979, 8.1, 24.139], [5.973, 2.53, 20.434], [5.731, 0.188, 23.046], [0.481, 4.321, 22.764], [9.23, 1.551, 24.526], [2.238, 0.548, 20.906], [2.23, 1.556, 24.533], [3.98, 2.852, 24.157], [5.731, 1.553, 24.524], [2.444, 3.728, 18.313], [4.924, 4.193, 16.15], [3.218, 7.732, 19.328], [2.231, 9.248, 24.57], [2.23, 4.0, 24.577], [3.599, 3.3, 19.885], [6.584, 0.857, 18.276], [9.227, 3.996, 24.575], [0.483, 9.575, 22.754], [3.973, 1.602, 22.57], [5.57, 0.148, 20.968], [2.229, 6.805, 24.517], [3.282, 4.78, 15.021], [7.479, 1.598, 22.568], [6.132, 2.53, 16.24], [8.813, 1.979, 19.158], [5.061, 9.337, 17.485], [9.912, 6.241, 17.92], [4.087, 1.405, 20.526], [3.685, 0.676, 18.644], [3.968, 6.851, 22.553], [7.094, 9.249, 17.744], [0.482, 8.098, 24.138], [5.733, 9.244, 24.565], [2.231, 0.194, 23.051], [7.481, 9.571, 22.747], [0.845, 7.596, 19.519], [7.078, 6.874, 18.45], [3.979, 9.575, 22.754], [0.457, 1.104, 20.098], [0.48, 2.851, 24.158], [4.84, 1.113, 16.968], [9.232, 6.801, 24.506], [7.386, 0.935, 20.295], [9.23, 5.432, 23.038], [2.23, 5.438, 23.042], [3.074, 9.337, 18.076], [8.445, 0.113, 16.916], [5.734, 3.998, 24.576], [5.879, 5.782, 20.827], [2.064, 9.058, 16.412], [5.729, 6.804, 24.504], [0.482, 1.603, 22.571], [7.48, 2.849, 24.154], [9.446, 8.646, 18.266], [9.168, 6.526, 15.139], [9.229, 9.241, 24.563], [1.026, 10.392, 18.521], [5.445, 4.263, 19.637], [9.232, 0.188, 23.047], [7.218, 9.213, 19.778], [7.479, 6.844, 22.55], [8.183, 2.252, 17.338], [2.571, 9.952, 14.857], [1.047, 0.401, 14.983], [3.46, 2.687, 16.913], [1.31, 9.755, 10.79], [9.119, 6.942, 20.195], [9.868, 8.864, 15.35], [10.188, 1.836, 16.611], [9.919, 5.446, 16.338], [6.277, 5.516, 16.021], [0.266, 1.966, 14.929], [7.347, 5.408, 17.381], [1.107, 5.618, 14.073], [1.041, 4.67, 16.269], [1.487, 3.13, 14.381], [7.519, 8.18, 16.041], [4.401, 4.815, 17.967], [8.668, 7.987, 15.061], [2.28, 5.828, 20.826], [1.799, 4.512, 14.916], [2.156, 6.642, 19.594], [9.907, 7.37, 18.935], [8.686, 4.302, 16.708], [1.996, 5.726, 18.392], [3.936, 0.303, 15.516]]}, "structure_after_r2SCAN": {"cell_angstrom": [10.5, 10.5, 30.0], "elements": "O O Si Si Si Si O Si O O O Si O O O O O O O O Si Si Si Si O O O O O O O Si O O O O O O Si O Si O O O Si Si Si Si O O Si Si Si O O O Si O O O O O O Si Si Si O O O O O O Hf O O O Hf O Hf O O Hf Hf O Hf O O O O Hf O Hf Hf O O O O O O O O O O O O O O O O Hf O O Hf Hf O Hf O O O O Hf Hf Hf O Hf Hf Hf Hf O O O O O O Hf O O O O Hf Hf O O Hf Al O O O O O O Al O Al Al O O O O O P O P P P O O O", "tags": "010000111110011101010010010000100010011011011011111011111011000100110000112111222221222122211122112221212111111212222112121212211211222112112121111111111111111111111111", "positions_angstrom": [[1.488, 1.186, 7.223], [3.503, 1.538, 9.966], [5.208, 3.607, 6.567], [2.001, 6.512, 8.788], [0.108, 1.765, 7.917], [2.524, 10.424, 6.997], [9.274, 2.764, 11.596], [8.433, 2.133, 12.886], [3.271, 3.518, 11.682], [3.206, 9.439, 13.366], [7.005, 2.924, 12.845], [10.142, 4.735, 8.217], [2.964, 9.984, 8.516], [9.898, 8.187, 10.036], [4.463, 9.774, 10.759], [8.092, 0.548, 12.86], [0.076, 7.246, 5.423], [8.184, 8.492, 13.651], [6.92, 10.474, 6.436], [4.057, 1.186, 12.48], [5.449, 0.636, 6.769], [6.545, 5.991, 6.709], [3.996, 4.95, 11.656], [3.738, 6.014, 6.432], [5.057, 3.62, 8.183], [6.506, 3.88, 10.37], [7.717, 6.801, 5.953], [5.443, 2.107, 6.09], [2.614, 6.814, 5.599], [1.752, 9.341, 6.065], [2.021, 7.327, 10.152], [5.653, 4.68, 9.247], [9.348, 0.839, 7.408], [1.266, 7.563, 7.792], [7.605, 9.019, 11.199], [9.539, 5.99, 7.397], [3.376, 6.123, 8.017], [5.828, 9.686, 13.007], [9.418, 4.348, 11.177], [9.103, 8.836, 6.538], [4.353, 10.073, 12.42], [0.486, 1.748, 9.459], [10.342, 3.314, 7.437], [9.329, 2.441, 14.156], [6.748, 4.246, 11.951], [9.23, 7.217, 6.353], [3.051, 1.949, 11.473], [7.402, 9.594, 12.703], [4.463, 5.351, 10.157], [9.268, 4.47, 9.568], [0.534, 0.724, 10.701], [4.172, 0.146, 9.394], [1.262, 6.08, 12.462], [8.148, 5.094, 11.912], [0.315, 5.017, 11.687], [0.722, 7.591, 12.256], [0.853, 8.27, 10.783], [7.96, 9.428, 8.633], [1.46, 1.577, 11.753], [9.488, 0.176, 10.62], [6.523, 4.466, 6.141], [3.907, 4.44, 6.004], [3.986, 0.092, 6.25], [8.72, 9.33, 10.083], [1.427, 7.761, 6.175], [8.323, 10.082, 7.206], [5.391, 4.95, 12.528], [2.855, 5.942, 12.205], [5.176, 6.732, 6.242], [1.083, 5.178, 8.828], [6.45, 5.825, 8.359], [5.37, 0.556, 8.389], [7.244, 7.646, 20.428], [1.108, 3.087, 19.246], [7.561, 4.672, 22.76], [7.056, 4.291, 18.422], [10.535, 10.503, 16.777], [9.329, 0.618, 20.943], [7.562, 8.452, 24.139], [0.566, 7.206, 22.558], [4.061, 4.677, 22.77], [5.812, 5.788, 23.043], [4.06, 8.455, 24.145], [6.057, 2.834, 20.415], [5.812, 0.544, 23.052], [0.562, 4.676, 22.769], [9.311, 1.907, 24.532], [2.314, 0.874, 20.908], [2.31, 1.911, 24.539], [4.061, 3.207, 24.163], [5.812, 1.909, 24.529], [2.541, 4.032, 18.336], [5.01, 4.489, 16.138], [3.301, 8.047, 19.357], [2.312, 9.604, 24.576], [2.311, 4.356, 24.582], [3.697, 3.629, 19.901], [6.663, 1.158, 18.265], [9.308, 4.352, 24.581], [0.564, 9.93, 22.759], [4.054, 1.958, 22.576], [5.649, 0.471, 20.969], [2.31, 7.161, 24.523], [3.336, 5.039, 15.008], [7.56, 1.954, 22.574], [6.204, 2.824, 16.233], [8.901, 2.272, 19.145], [5.114, 9.651, 17.49], [9.984, 6.507, 17.937], [4.162, 1.732, 20.536], [3.766, 0.997, 18.655], [4.05, 7.206, 22.559], [7.147, 9.537, 17.742], [0.563, 8.454, 24.144], [5.814, 9.6, 24.571], [2.312, 0.55, 23.057], [7.562, 9.926, 22.753], [0.929, 7.902, 19.481], [7.166, 7.156, 18.465], [4.06, 9.931, 22.759], [0.533, 1.425, 20.117], [0.561, 3.207, 24.164], [4.905, 1.411, 16.967], [9.313, 7.157, 24.511], [7.462, 1.244, 20.299], [9.312, 5.787, 23.043], [2.311, 5.794, 23.048], [3.127, 9.654, 18.119], [8.499, 0.375, 16.899], [5.815, 4.353, 24.582], [5.978, 6.088, 20.834], [2.156, 9.315, 16.45], [5.81, 7.16, 24.51], [0.563, 1.959, 22.577], [7.561, 3.205, 24.16], [9.528, 8.923, 18.238], [9.251, 6.763, 15.188], [9.31, 9.597, 24.569], [1.1, 10.695, 18.528], [5.544, 4.573, 19.642], [9.313, 0.544, 23.052], [7.314, 9.519, 19.766], [7.56, 7.2, 22.555], [8.242, 2.526, 17.34], [2.648, 10.177, 14.901], [1.124, 0.624, 14.984], [3.551, 2.994, 16.928], [1.34, 9.8, 10.743], [9.197, 7.249, 20.193], [9.933, 9.115, 15.347], [10.259, 2.079, 16.606], [10.011, 5.686, 16.379], [6.388, 5.778, 16.023], [0.342, 2.178, 14.937], [7.434, 5.683, 17.4], [1.128, 5.79, 14.073], [1.131, 4.903, 16.295], [1.566, 3.341, 14.408], [7.583, 8.446, 16.042], [4.508, 5.107, 17.956], [8.746, 8.215, 15.092], [2.328, 6.14, 20.822], [1.863, 4.726, 14.937], [2.24, 6.952, 19.59], [9.98, 7.657, 18.93], [8.773, 4.55, 16.713], [2.106, 6.041, 18.382], [3.991, 0.6, 15.508]]}, "run_times": ["melt and quench of 2 cells with the learned potential PET-MAD, 64 runs (168 atoms): 2,604 to 7,128 s each on 4 vCPUs (AMD EPYC, Intel Xeon).", "r²SCAN relaxation, 127 runs (168 atoms): 114 to 1,436 s each on 16 vCPUs (AMD EPYC, Intel Xeon).", "HSE06 single point, 4 runs (168 atoms): 409 to 771 s each on 16 vCPUs (AMD EPYC, Intel Xeon)."]}